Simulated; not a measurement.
{"formula": "PdSb2O6", "space_group": "P-31m", "property": "band gap and magnetic moments under pressure", "method": {"name": "r²SCAN, from cells of slightly less and more volume with the shape and atoms relaxed, at 0 K", "program": "dft", "known_error": "In our tests of r²SCAN on nine mostly stiff crystals without moments, the gap's dE/d ln V was on average 1.0 eV from the measured one and its dE/dP 7 meV per GPa, though a soft crystal's error per GPa can be many times that, and those tests say nothing of a magnet's slopes."}, "notes": ["The slopes leave out spin–orbit coupling, which can change them.", "The remaining notes are on the crystal's structure and ground state.", "r²SCAN can choose the wrong magnetic order, or give one to a crystal that really has none."], "caution": "Some of these results are doubtful; see the notes after them.", "values": {"gap_slope_with_pressure_meV_per_GPa": -0.2, "gap_slope_with_log_volume_eV": 0.03, "least_direct_gap_slope_with_log_volume_eV": -0.05, "log_moment_slope_with_log_volume": 0.02, "hydrostatic_bulk_modulus_GPa": 127}, "structure": {"cell": {"a": 5.254, "c": 4.631}, "sites": [["Pd", "1a", 0, 0, 0], ["Sb", "2d", "1/3", "2/3", 0.5], ["O", "6k", 0.3616, 0, 0.2691]], "relaxed_in": "r²SCAN", "starting_structure": "a calculated one, made by putting other elements into a structure from the Materials Project or the Crystallography Open Database and relaxing it with the learned potential PET-OMat"}, "ground_state": {"method": "r²SCAN", "program": "dft", "energy_above_hull_meV_per_atom": 15, "band_gap_eV": 1.86, "band_gap_with_spin_orbit_eV": 1.82, "magnetic_order": "antiferromagnetic"}, "notes_on_the_results": {"notes": ["With 2% less and more volume (steps of 0.02 in ln V), and the shape and atoms relaxed, in the same magnetic order, the pressure changes by +2.68 and −2.41 GPa, which is a bulk modulus of 127 GPa. Each 1% of volume changes a by 0.16% and c by 0.68%.", "The r²SCAN gap changes by −3 meV when squeezed and by −1 meV when stretched, so dE/d ln V is 0.03 eV and dE/dP is −0.2 meV per GPa. The two sides differ, so that slope is rough.", "The least direct gap changes by −1 meV when squeezed and by −3 meV when stretched, so its dE/d ln V is −0.05 eV and its dE/dP is 0.4 meV per GPa. The two sides differ, so that slope is rough.", "The integral of the spin density's size, which is 0.22 μB per atom, changes by −0.04% when squeezed and by +0.03% when stretched, so d ln m/d ln V is 0.02.", "A slope of under 1 eV in the volume is within the method's error, so even its sign is unsure.", "The remaining notes are on the crystal's structure and ground state.", "The crystal lies 15 meV per atom above another structure of this formula, one built by analogy with a form of NiSb₂O₆, in space group P4_2/mnm.", "Without a U, the gap in r²SCAN of a compound with moments on an open d shell can be several times too narrow."]}, "run_times": {"this_property": ["r²SCAN relaxation in a fixed cell, 5 runs (18 atoms, 196 k-points, spin-polarised): from 10 s (2 steps) to 22 s (4 steps) on 16 vCPUs (AMD EPYC), summing to 72 s.", "r²SCAN single point with band energies, 3 runs (18 atoms, 196 k-points, spin-polarised): from 10 s (bands at 23 k-points) to 11 s (bands at 33 k-points) on 16 vCPUs (AMD EPYC), summing to 32 s.", "Together these used 28 vCPU-minutes."]}}